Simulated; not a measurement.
{"formula": "K2SrCdSb2", "space_group": "Pmc2_1", "property": "piezoelectric response", "method": {"name": "r²SCAN+rVV10, from the Berry phases and stresses of strained cells, the Born charges and the vibrations at Γ, at 0 K, with the response to a field in r²SCAN", "program": "dft", "known_error": "In our tests of r²SCAN on three crystals like wurtzite, d₃₃ was 2 to 20% from the measured one, and a soft crystal's coefficients, or those whose electrons' and atoms' parts largely cancel, can be much further off."}, "notes": ["The coefficients are the independent ones of one domain, in Voigt's notation, with x along a and y in the plane of a and b. e is for a held strain, and d for a free crystal. Both change sign in the inverted crystal.", "The values leave out spin–orbit coupling.", "The remaining notes are on the crystal's structure and ground state.", "Without spin–orbit coupling, a narrow gap in r²SCAN+rVV10 of a compound of Sb, Te, Hg or Tl can be too wide as well as too narrow.", "With spin–orbit coupling a gap in r²SCAN+rVV10 is usually too narrow, so it needn't be nearer the real one than the gap without."], "values": {"largest_longitudinal_e_C_per_m2": 0.5, "largest_longitudinal_d_pC_per_N": 17.1, "largest_shear_d_pC_per_N": 23.8, "size_of_hydrostatic_d_pC_per_N": 1.7, "largest_longitudinal_g_mV_m_per_N": 111, "largest_thickness_coupling_k2_percent": 3.9, "largest_shear_thickness_coupling_k2_percent": 6.4, "largest_clamped_film_e31f_C_per_m2": 0.51, "largest_harvesting_figure_GPa": 2.0, "e_C_per_m2": {"e15": 0.22, "e24": 0.34, "e31": 0.31, "e32": 0.28, "e33": -0.5}, "d_pC_per_N": {"d15": 10.1, "d24": 22.0, "d31": 8.1, "d32": 7.3, "d33": -17.1}, "elastic_constants_GPa": {"C11": 56.6, "C12": 19.7, "C13": 16.7, "C22": 49.3, "C23": 13.7, "C33": 42.8, "C44": 15.5, "C55": 21.9, "C66": 12.6}}, "structure": {"cell": {"a": 4.942, "b": 9.827, "c": 8.185}, "sites": [["K", "2a", 0, 0.1616, 0], ["K", "2b", 0.5, 0.0761, 0.3141], ["Sr", "2a", 0, 0.4544, 0.343], ["Cd", "2b", 0.5, 0.3241, 0.6884], ["Sb", "2a", 0, 0.1844, 0.5904], ["Sb", "2b", 0.5, 0.3898, 0.0576]], "relaxed_in": "r²SCAN+rVV10", "starting_structure": "a calculated one from the Materials Project"}, "ground_state": {"method": "r²SCAN+rVV10", "program": "dft", "energy_above_hull_meV_per_atom": 0, "magnetic_order": "none"}, "notes_on_the_results": {"notes": ["The longitudinal e is largest in size along c, at −0.50 C/m². Of that, −0.30 comes from the electrons with the atoms held, and −0.20 from the atoms' shifts, to which the vibration at 141 cm⁻¹ (71% K and 20% Sb, by kinetic energy) gives −0.14.", "A plate's most nearly longitudinal thickness vibration has a coupling k² of up to 3.9%, with the plate's normal along c. Along it, the static permittivity with the cell held is 15.9, and the stiffness against stretching is 43 GPa. A shear thickness vibration's k² is up to 6.4%, with the normal along (x, y, z) = (0.00, 0.51, 0.86). Its motion is along (x, y, z) = (0.00, 0.85, −0.53), with an e of 0.38 C/m² in size and a stiffness at zero field of 15.9 GPa. The static permittivity along that normal is 15.1.", "In a film that its substrate holds in the plane, the transverse coefficient e₃₁,f, which is the charge on its faces for a stretch in the plane, is up to 0.51 C/m² in size, with the film's normal along c. With that normal, e₃₁,f is +0.51 C/m² for a stretch along (x, y, z) = (1.00, 0.00, 0.00), against +0.44 for one across that. Of the +0.51, +0.29 comes from the electrons with the atoms held, and +0.22 from the atoms' shifts, which follow the vibration at 112 cm⁻¹ (49% Sr and 45% Sb, by kinetic energy). The harvesting figure e₃₁,f²/ε is up to 2.0 GPa, with the normal along (x, y, z) = (0.00, 0.86, 0.51), where e₃₁,f is 0.50 C/m² in size and the film's relative permittivity is 13.9.", "In size, the largest longitudinal d is 17.1 pC/N, along c. The largest voltage coefficient g of a plate with electrodes on its faces, which is d over the free crystal's permittivity, both along its normal, is 111 mV m/N, along c. The largest shear coefficient of any cut is 23.8 pC/N in size, with the field along (x, y, z) = (0.00, 0.50, 0.86), and the shear in a plane that contains the field. The hydrostatic coefficient, which is the polarisation that an equal pressure on all sides gives, is 1.7 pC/N in size. For a field along the polar axis, in whichever sense gives the larger result, the least of the three principal strain coefficients is −8.1 pC/N."]}, "run_times": {"this_property": ["r²SCAN+rVV10 finite-difference Γ-point phonons with their ground state (12 atoms, 108 k-points): 6.0 min on 16 vCPUs (Intel Xeon).", "r²SCAN DFPT permittivity and Born charges with their ground state (12 atoms, 108 k-points, further k-points of its own for the field's response): 3.7 min on 16 vCPUs (Intel Xeon).", "r²SCAN+rVV10 single point with Berry-phase polarisation, 7 runs (12 atoms, 270 k-points): 12 to 74 s each on 16 vCPUs, summing to 4.2 min.", "Together these used 3.7 vCPU-hours."]}}